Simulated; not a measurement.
{"formula": "Ba3CaTa2O9", "space_group": "P-3m1", "property": "Seebeck coefficient against doping and temperature", "of": {"carriers": "holes"}, "method": {"name": "Boltzmann equation at a constant relaxation time, on HSE06's bands with spin–orbit coupling, as our own script fitted them to its levels and r²SCAN's", "program": "The DFT code and BoltzTraP2 26.3.1", "known_error": "In our only tests with gaps over 1 eV in r²SCAN, on three oxides and TiCoSb, whose gaps reach 2.2 eV, it fell short of all 14 measured coefficients, typically by a third."}, "notes": ["BoltzTraP2 interpolated the bands from 154 k-points that symmetry leaves distinct, and misses further points near the edges by about 2 meV.", "Each mass is that of one parabolic band with as many holes and the same conductivity or Seebeck coefficient.", "The values without an axis are for grains of all orientations side by side.", "While one sign of carrier conducts, the coefficient depends on how the relaxation time changes with energy, and not on its length. The second set of values has scattering in proportion to the density of states, which in doped crystals missed measurements by more, nearly always falling short, and sometimes had the wrong sign.", "Doping only moves the Fermi level in the static crystal's bands, which is crude at 10²¹ per cm³. Phonon drag and polarons are left out, and whether the crystal can be so doped or so heated isn't calculated.", "The remaining notes are on the crystal's structure and ground state.", "In a wide-gap oxide of Ti, V, Nb, Ta, Mo or W, the gap in r²SCAN is typically 0 to 15% below the measured edge of absorption, by our tests."], "caution": "Some of these results are doubtful; see the notes after them.", "values": {"net_doping_per_cm3": [1e+18, 1e+19, 1e+20, 1e+21], "seebeck_coefficient_microvolt_per_K": {"300 K": [748, 550, 353, 165], "600 K": [809, 611, 413, 214], "900 K": [840, 642, 444, 245]}, "seebeck_coefficient_with_scattering_by_density_of_states_microvolt_per_K": {"300 K": [682, 485, 293, 135], "600 K": [780, 582, 384, 193], "900 K": [820, 621, 423, 227]}, "seebeck_coefficient_by_axis_microvolt_per_K": {"a": {"300 K": [750, 551, 354, 166], "600 K": [814, 615, 417, 219], "900 K": [846, 648, 449, 251]}, "c": {"300 K": [745, 547, 350, 161], "600 K": [799, 601, 402, 203], "900 K": [826, 627, 429, 229]}}, "conductivity_over_relaxation_time_1e18_per_ohm_m_s": {"300 K": [0.012, 0.12, 1.2, 12], "600 K": [0.011, 0.11, 1.1, 10], "900 K": [0.0093, 0.093, 0.93, 9.0]}, "conductivity_over_relaxation_time_by_axis_1e18_per_ohm_m_s": {"a": {"300 K": [0.013, 0.13, 1.3, 13], "600 K": [0.012, 0.12, 1.2, 11], "900 K": [0.01, 0.1, 1.0, 9.9]}, "c": {"300 K": [0.011, 0.11, 1.1, 11], "600 K": [0.0093, 0.093, 0.92, 8.8], "900 K": [0.0075, 0.075, 0.75, 7.1]}}, "fermi_level_below_the_valence_band_top_eV": {"300 K": [-0.15, -0.09, -0.03, 0.04], "600 K": [-0.37, -0.25, -0.13, 0.0], "900 K": [-0.6, -0.42, -0.24, -0.05]}, "conductivity_mass_in_electron_masses": {"300 K": [2.3, 2.3, 2.3, 2.3], "600 K": [2.6, 2.6, 2.6, 2.7], "900 K": [3.0, 3.0, 3.0, 3.1]}, "seebeck_mass_in_electron_masses": {"300 K": [7.2, 7.2, 7.2, 7.0], "600 K": [5.8, 5.8, 5.7, 5.4], "900 K": [4.9, 4.9, 4.9, 4.7]}, "highest_power_factor_over_relaxation_time_1e10_W_per_m_K2_s": {"300 K": 33, "600 K": 48, "900 K": 54}, "doping_at_that_power_factor_per_cm3": {"300 K": 1e+21, "600 K": 1e+21, "900 K": 1e+21}, "seebeck_coefficient_at_that_power_factor_microvolt_per_K": {"300 K": 165, "600 K": 214, "900 K": 245}, "gap_of_these_bands_eV": 4.78}, "structure": {"cell": {"a": 5.908, "c": 7.298}, "sites": [["Ba", "1a", 0, 0, 0], ["Ba", "2d", "1/3", "2/3", 0.3324], ["Ca", "1b", 0, 0, 0.5], ["Ta", "2d", "1/3", "2/3", 0.8316], ["O", "3e", 0.5, 0, 0], ["O", "6i", 0.1772, 0.8228, 0.687]], "relaxed_in": "r²SCAN", "starting_structure": "a calculated one from the Materials Project"}, "ground_state": {"method": "r²SCAN", "program": "dft", "energy_above_hull_meV_per_atom": 0, "magnetic_order": "none"}, "notes_on_the_results": {"notes": ["The bands are r²SCAN's, corrected by a fit to HSE06's own levels at 36 k-points. Near the edges the fit misses a point that is left out of it by about 2 meV, on average.", "The bands have a gap of 4.78 eV, against a gap of 3.78 eV in r²SCAN with spin–orbit coupling.", "Within 0.3 eV of their top, the valence bands have maxima at A (one valley, shared by 2 bands) and at A (one valley, 0.02 eV lower). Valleys with a barrier of under 15 meV between them count as one.", "The highest power factor is sought among the dopings of 10¹⁷ to 10²¹ per cm³ that give the coefficient the carriers' own sign, and leave the Fermi level within 0.5 eV of the gap. At 300, 600 and 900 K it is still rising at one of those limits."]}, "run_times": {"this_property": ["r²SCAN+SOC single point with band energies, 4 runs (15 atoms, 4×4×4 k-mesh): from 9 s (bands at 6 k-points) to 30 s (bands at 82 k-points) on 16 vCPUs (AMD EPYC), summing to 84 s.", "Gaussian-process model of a hybrid's correction to the bands, 3 runs: 2 s each on 4 vCPUs (AMD EPYC), summing to 6 s.", "HSE06+SOC single point with band energies, 2 runs (15 atoms, 18 k-points, light settings): 99 s (bands at 12 k-points) and 2.5 min (bands at 18 k-points) on 16 vCPUs (AMD EPYC).", "BoltzTraP2, band interpolation and Boltzmann transport (15 atoms, 15 bands, 154 irreducible k-points): 6 s on 4 vCPUs (AMD EPYC).", "BoltzTraP2, band interpolation and search for valleys (15 atoms, 15 bands, 154 irreducible k-points): 2 s on 4 vCPUs (AMD EPYC).", "Together these used 89 vCPU-minutes."]}}